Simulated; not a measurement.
{"formula": "SbAs3Se6", "space_group": "P2_1/m", "property": "refractive index and optical absorption", "method": {"name": "r²SCAN+rVV10 by independent particles, moved to HSE06's gap, without excitons, local fields, phonons or spin–orbit coupling", "program": "dft", "known_error": "In our tests on 54 crystals with direct gaps over 1.2 eV, it missed the refractive index measured below the gap by 3% on average, while Abbe numbers were about a quarter too high, and absorption near the edge was often only half the measured."}, "notes": ["Local fields would lower the index and the absorption most for light polarised perpendicular to its chains. If p, d or f levels of Sb form a band edge, spin–orbit coupling mixes them, which can shrink the spread between polarisations.", "Coordinates of k are in the reciprocal axes of the conventional cell.", "The remaining notes are on the crystal's structure and ground state.", "Without spin–orbit coupling, a narrow gap in r²SCAN+rVV10 of a compound of Sb, Te, Hg or Tl can be too wide as well as too narrow."], "caution": "Some of these results are doubtful; see the notes after them.", "structure": {"cell": {"a": 11.642, "b": 3.809, "c": 12.126, "beta": 107.32}, "sites": [["Sb", "2e", 0.1679, 0.25, 0.4781], ["As", "2e", 0.3645, 0.25, 0.947], ["As", "2e", 0.5882, 0.25, 0.6299], ["As", "2e", 0.9143, 0.25, 0.1488], ["Se", "2e", 0.14, 0.25, 0.9928], ["Se", "2e", 0.2532, 0.25, 0.2959], ["Se", "2e", 0.5602, 0.25, 0.8944], ["Se", "2e", 0.6041, 0.25, 0.437], ["Se", "2e", 0.7385, 0.25, 0.2149], ["Se", "2e", 0.984, 0.25, 0.6312]], "relaxed_in": "r²SCAN+rVV10", "starting_structure": "a calculated one from the Alexandria database"}, "values": {"refractive_index_at_long_wavelengths": 4.0, "electronic_permittivity": 16.0, "refractive_index_at_589_nm": 4.81, "refractive_index_at_589_nm_by_polarisation": {"along c": 3.9, "perpendicular to the bc plane": 5.17, "along b": 5.28}, "birefringence_at_long_wavelengths": 0.794, "birefringence_at_589_nm": 1.377, "abbe_number": null, "onset_of_direct_absorption_at_1_per_μm_eV": 1.11, "onset_above_band_gap_eV": 0.16, "onset_of_direct_absorption_at_10_per_μm_eV": 1.63, "direct_absorption_at_589_nm_per_μm": 25, "efficiency_of_an_ideal_solar_cell_0.5_μm_thick_by_direct_absorption_percent": 25.7}, "ground_state": {"method": "r²SCAN+rVV10", "program": "dft", "energy_above_hull_meV_per_atom": 27, "magnetic_order": "none"}, "notes_on_the_results": {"notes": ["Every transition is moved up by 0.30 eV, which makes the least direct gap 1.09 eV, as in HSE06. The band gap in HSE06 is 0.94 eV, and without phonons nothing is absorbed between the two.", "The transition across r²SCAN+rVV10's least direct gap, at a point near k = (0, 0, 0.33), is allowed: its Kane energy 2|p|²/m is 1.06 eV, as a mean over polarisations.", "Some polarisation reaches 1 per μm at 1.09 eV, and at 1.34 eV all of them do, a spread of 0.26 eV. The first polarisation lies perpendicular to the bc plane and the last along b, 90° apart.", "Up to 8 eV, the mean ε₂, smoothed, has a peak of 24 at 2.9 eV.", "Light of 589 nm lies above the direct gap, so the index there is the real part of a complex one, which we haven't tested and which can change fast with the wavelength. The mean index doesn't rise from 656 nm to 486, where it is 5.01 and 4.97, so it has no Abbe number.", "Sunlight (AM1.5G) offers 51.3 mA/cm² above the band gap of 0.94 eV, of which a film 500 nm thick on a mirror, with no reflection at its front, absorbs 42.8 by direct transitions. With only the radiative loss of a perfect absorber with that gap, a film's efficiency would be 25.7%.", "Spin–orbit coupling, which is left out, narrows the least direct gap by 0.05 eV, and may move the onsets by as much.", "The onsets share the error of HSE06's gap. In our tests on 27 semiconductors to which it gave under 1 eV, HSE06 missed the measured gap by 0.2 eV on average."]}, "run_times": {"this_property": ["HSE06 single point with band energies (20 atoms, 36 k-points, bands at 6 k-points): 48 s on 32 vCPUs (AMD EPYC).", "r²SCAN+rVV10 single point with independent-particle optics, 2 runs (20 atoms, 60 k-points): 34 s (1 k-point for the optics, 31 empty bands) and 21 min (93 empty bands) on 16 vCPUs (AMD EPYC).", "Together these used 6.3 vCPU-hours."]}}